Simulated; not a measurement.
{"formula": "Ta4Fe4Si7", "space_group": "I4/mmm", "property": "orbital make-up of the electronic states", "method": {"name": "r²SCAN, with Löwdin's projections of the states", "program": "our DFT code", "known_error": "In our tests on 61 crystals, our DFT code and VASP agreed within 0.05 eV on a centre and 1 point on a share nine times in ten, but another choice of orbitals often changes a share by 10 to 60% of itself, and typically moves a centre by 0.1 eV, or by 0.3 for an early metal's d and 0.7 for a metal's p."}, "notes": ["Our DFT code projects the states on free atoms' orbitals, made orthogonal by Löwdin's method, and our own script averages over energy, so counts and shares are approximate.", "A shell's centre is the mean energy of the middle 80% of its filled states, over all its element's atoms, and its marks are the means around their 10% and 90% points. Its count includes its share of the bonds, so a formally empty shell has one too.", "Energies are from the Fermi level, and states are counted down to −12 eV, or −17 for Ta 5d and Si 3p. A shell may have gaps between its marks, so its centre is a mean and needn't be a level. Weight in a distant band can pull a mark far out, and the centre too.", "Densities of states are of both spins, and are converged to about 5%, except beside narrow peaks and in dips. Those at the Fermi level are averaged over about 0.1 eV, so beside a steep edge they take in its tail.", "The rest of the states lies in shells that aren't named, such as most elements' outer s, or in no orbital, as between the atoms. Most metals' empty p shells aren't projected on, so their neighbours' counts and shares take in part of that weight.", "These states are calculated without spin–orbit coupling, which would split Ta 5d.", "The remaining notes are on the crystal's structure and ground state.", "r²SCAN can give a metal moments that are too large, or that the real one lacks, and can choose the wrong order."], "structure": {"cell": {"a": 12.691, "c": 4.867}, "sites": [["Ta", "8h", 0.3665, 0.3665, 0], ["Ta", "8i", 0.1889, 0, 0], ["Fe", "16k", 0.1494, 0.6494, 0.25], ["Si", "4e", 0, 0, 0.2502], ["Si", "8h", 0.2074, 0.2074, 0], ["Si", "8i", 0.4067, 0, 0], ["Si", "8j", 0.2059, 0.5, 0]], "relaxed_in": "r²SCAN", "starting_structure": "a calculated one from the Materials Project"}, "values": {"filled_shells": {"Ta 5d": {"electrons_per_atom": 4.2, "centre_eV": -3.04, "lower_mark_eV": -7.2, "upper_mark_eV": -0.6}, "Fe 3d": {"electrons_per_atom": 7.0, "centre_eV": -2.61, "lower_mark_eV": -5.1, "upper_mark_eV": -0.7}, "Si 3p": {"electrons_per_atom": 2.9, "centre_eV": -4.66, "lower_mark_eV": -8.9, "upper_mark_eV": -1.8}}, "states_at_the_fermi_level_per_eV_per_atom": 0.45, "mean_states_per_eV_per_atom_in_ranges_from_the_fermi_level": {"−1.5 to 0 eV": 0.6, "−0.3 to 0 eV": 0.53, "0 to 0.3 eV": 0.34, "0 to 1.5 eV": 0.5}, "shares_at_the_fermi_level_percent": {"Ta 5d": 46, "Fe 3d": 36, "Si 3p": 11, "the rest": 7}, "states_at_the_fermi_level_per_eV_per_atom_of_its_element": {"Ta 5d": 0.77, "Fe 3d": 0.6, "Si 3p": 0.11}}, "ground_state": {"method": "r²SCAN", "program": "our DFT code", "energy_above_hull_meV_per_atom": 0, "magnetic_order": "antiferromagnetic"}, "notes_on_the_results": {"notes": ["Within 1.5 eV of the Fermi level the density of states, per eV and atom and averaged over about 0.1 eV, is highest (0.78) at −1.00 eV. Within 1.5 eV of the Fermi level it is lowest (0.30) at +0.20 eV."]}, "run_times": {"this_property": ["Our DFT code, r²SCAN single point with density of states (30 atoms, 8×8×8 k-mesh, 15×15×15 k-mesh for the density of states, spin-polarised): 10 min on 16 vCPUs (AMD EPYC)."]}}